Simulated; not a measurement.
{"formula": "Y2Bi2O7", "space_group": "Fd-3m", "property": "relaxed structure and formation energy", "method": {"name": "r²SCAN", "program": "dft", "known_error": "On oxides and halides in our tests, it missed measured formation enthalpies by 0.07 eV per atom and volumes by 1% on average. Its competing phases and elements may have used any of our builds. Put on one zero, their energies agreed within 0.13 meV per atom in nine of ten, but about one magnetic run in fifty ended in another state."}, "notes": ["A learned potential took the relaxation's first steps, and DFT finished it. No distortion of lower symmetry was looked for, except any that an order of spins or orbitals brings, so the crystal may be unstable against one.", "The values with spin–orbit coupling rest on a further run, with no atom moved and the spins started along c. All the others leave it out. In our tests on four compounds of Pb, formation energies lay 0.12 eV per atom below measured enthalpies on average without the coupling, and 0.03 below with it.", "The hull is built from a list of measured and predicted phases of these elements, in the same method. Most of those were relaxed by a learned potential and then loosely by DFT, which in a few left the potential's cell as it was.", "In our tests the cohesive energies of 22 transition metals missed by 0.4 eV per atom on average, and a compound carries its elements' errors in proportion.", "Without spin–orbit coupling, which lowers free atoms of Tl, Pb, Bi and Po, the cohesive energy is too high.", "The states at the Fermi level are averaged over about 0.1 eV.", "A label such as O1 counts that element's sites, in the structure's order.", "The formation energy is relative to hcp Y (ferromagnetic in r²SCAN, unlike the real metal; the moments lower that metal by about 40 meV per Y atom), rhombohedral Bi and O₂ molecules.", "The relaxed crystal is itself among the listed phases, one from the Materials Project.", "Without a U, r²SCAN can turn an insulating oxide or halide with moments into a metal.", "r²SCAN can give a metal moments that are too large, or that the real one lacks, and can choose the wrong order."], "caution": "Some of these results are doubtful; see the notes after them.", "values": {"formation_energy_eV_per_atom": -2.251, "energy_above_hull_meV_per_atom": 146, "cohesive_energy_eV_per_atom": 5.22, "band_gap_eV": 0.0, "states_at_fermi_level_per_eV_per_atom": 0.55, "unenhanced_sommerfeld_coefficient_mJ_per_K2_per_mol_of_atoms": 1.3, "density_g_per_cm3": 7.42, "volume_Å3_per_atom": 14.4, "magnetic_order": "ferromagnetic", "kind_of_order_is_decided_in_this_method": false, "net_moment_μB_per_formula_unit": 0.79, "formation_energy_with_spin_orbit_eV_per_atom": -2.163, "band_gap_with_spin_orbit_eV": 0.0, "dimensions_of_bonding": 3, "is_polar": false, "nearest_neighbours_Å": {"Bi–O": 2.21, "Y–O": 2.34}, "neighbours": {"Y": "8 O (2 at 2.34 and 6 at 2.50 Å) [YO₈ cube]", "Bi": "6 O at 2.21 Å", "O1": "4 Y at 2.34 Å", "O2": "2 Bi at 2.21 Å (120° apart) and 2 Y at 2.50 Å"}, "shortest_distances_of_other_pairs_Å": {"Y–Y": 3.83, "Y–Bi": 3.83, "Bi–Bi": 3.83}, "lowest_mixture_of_other_formulas": [{"formula": "Y3BiO7", "space_group": "P-1", "share_of_atoms": 0.667, "formation_energy_eV_per_atom": -2.997, "structure_is_by_analogy": true}, {"formula": "Bi4O7", "space_group": "P-1", "share_of_atoms": 0.333, "formation_energy_eV_per_atom": -1.197, "structure_is_from": "the Materials Project"}], "energy_above_that_mixture_meV_per_atom": 146}, "structure": {"origin_choice": 2, "cell": {"a": 10.821}, "sites": [["Y", "16c", 0, 0, 0], ["Bi", "16d", 0.5, 0.5, 0.5], ["O", "8a", 0.125, 0.125, 0.125], ["O", "48f", 0.3984, 0.125, 0.125]], "relaxed_in": "r²SCAN", "before_relaxation": {"source": "a calculated one from the Materials Project", "space_group": "Fd-3m", "origin_choice": 2, "cell": {"a": 10.938}, "sites": [["Y", "16c", 0, 0, 0], ["Bi", "16d", 0.5, 0.5, 0.5], ["O", "8a", 0.125, 0.125, 0.125], ["O", "48f", 0.3971, 0.125, 0.125]]}}, "notes_on_the_results": {"notes": ["Through its 8 O, Y shares edges with 6 Y and 6 Bi. Through its 6 O, Bi shares edges with 6 Y, and corners with 6 Bi (Bi–O–Bi 120°).", "Another structure of this formula, one from the Materials Project in space group P2_1, lies 31 meV per atom below the crystal. That structure has a formation energy of −2.282 eV per atom and 14.4 Å³ per atom, and is listed with 44 atoms in its primitive cell. On its own mesh of k-points, that structure's gap is 0.2 eV in r²SCAN (a full calculation, which looks between those k-points, may find it up to 1 eV narrower, or closed).", "The magnetic order is undecided, since the lowest states are too close to rank with confidence.", "Its states at the Fermi level have no value with spin–orbit coupling, since the ground state and the further runs with it and without it don't all have the same net moment, which may or may not be the coupling's doing.", "By the formula's charges, its Bi has a partly filled s shell, so in the real crystal those ions may split into two valences, and have no moments. In our tests the lowest forms of BaBiO₃, SrBiO₃ and BiO₂ had two Bi sites and no moments."]}, "run_times": {"relaxation_and_ground_state": ["The learned potential PET-MAD, first guess at the structure, which DFT may not use (22 atoms): 11 s on 4 vCPUs (Intel Xeon).", "r²SCAN single point, 6 runs (22 atoms): from 8 s (4×4×4 k-mesh, light settings) to 20 s (7×7×7 k-mesh) on 4 vCPUs, summing to 77 s.", "r²SCAN single point, 4 runs (spin-polarised): from 9 s (22 atoms, 4×4×4 k-mesh, light settings) to 19 s (44 atoms, 32 k-points, light settings) on 16 vCPUs (AMD EPYC), summing to 57 s.", "r²SCAN relaxation, 2 runs (22 atoms, 5×5×5 k-mesh, 4 steps): 7 s and 11 s (spin-polarised) on 16 vCPUs (AMD EPYC).", "r²SCAN single point with band energies, 2 runs (22 atoms, 7×7×7 k-mesh, spin-polarised): 12 s (bands at 2 k-points) and 20 s (bands at 47 k-points) on 16 vCPUs (AMD EPYC).", "r²SCAN single point with density of states (22 atoms, 4×4×4 k-mesh, 8×8×8 k-mesh for the density of states, spin-polarised): 11 s on 16 vCPUs (AMD EPYC).", "r²SCAN+SOC single point with density of states (22 atoms, 4×4×4 k-mesh, 8×8×8 k-mesh for the density of states): 42 s on 16 vCPUs (AMD EPYC).", "Together these used 49 vCPU-minutes."]}}